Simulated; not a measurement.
{"formula": "Sm3SbO7", "space_group": "Cmcm", "property": "dielectric response", "method": {"name": "r²SCAN perturbation theory, at 0 K", "program": "our DFT code", "known_error": "In our tests against measurements, in r²SCAN, electronic permittivities of main-group and closed-shell compounds were typically 4% too high (65 crystals), and static ones from 20 to 40 were 16% off (20, mostly measured at room temperature); in oxides with 4f in the core, three electronic ones were within 7%."}, "notes": ["The indices and the reflectance, at normal incidence, hold well below the gap and above the vibrations, and the polarisability is by Clausius and Mossotti's relation. A single permittivity is a mean over directions, and the single index and the reflectance follow from the mean electronic permittivity. The principal indices are listed lowest first, and the birefringence is their spread.", "Tensors have x along a and y in the plane of a and b, and a Born tensor is that of the atom at its site's listed position, with a row for each direction of the field. An element's sites are numbered in the structure's order.", "The listed frequencies are harmonic, at Γ and transverse, with each degenerate set given once. Stability away from Γ wasn't calculated.", "The values leave out spin–orbit coupling.", "The remaining notes are on the crystal's structure and ground state.", "Sm is calculated as trivalent, with its 4f electrons held in the core, so their moment and levels are left out. Its PAW file is pslibrary's, regenerated with an added f projector that was set by agreement with VASP.", "Sm's empty 4f level may really lie below the conduction band, and narrow the gap.", "The gap in r²SCAN is usually too narrow, unless a real 4f level lies inside it.", "The ground state's values with spin–orbit coupling are our DFT code's without it, plus the changes that VASP finds in r²SCAN, since our DFT code can't add it with our PAW files that hold 4f electrons in the core."], "values": {"static_permittivity": 33.4, "electronic_permittivity": 4.06, "ionic_permittivity": 29.4, "refractive_index": 2.02, "principal_refractive_indices": [2.012, 2.015, 2.021], "birefringence": 0.009, "reflectance_below_the_gap": 0.113, "electronic_polarisability_Å3_per_formula_unit": 18.6, "static_permittivity_tensor": [[67.7, 0, 0], [0, 16.2, 0], [0, 0, 16.4]], "electronic_permittivity_tensor": [[4.05, 0, 0], [0, 4.08, 0], [0, 0, 4.06]], "born_charges_e": [{"site": "Sm1", "mean": 4.04, "tensor": [[3.74, 0, 0], [0, 3.82, 0.15], [0, 0.04, 4.57]]}, {"site": "Sm2", "mean": 3.96, "tensor": [[3.89, 0.25, 0], [0.36, 4.17, 0], [0, 0, 3.83]]}, {"site": "Sb", "mean": 4.86, "tensor": [[4.99, 0, 0], [0, 4.78, -0.38], [0, -0.74, 4.8]]}, {"site": "O1", "mean": -2.73, "tensor": [[-2.8, 0, 0], [0, -2.86, 0], [0, 0, -2.54]]}, {"site": "O2", "mean": -2.27, "tensor": [[-1.71, 0, 0], [0, -2.03, 0], [0, 0, -3.06]]}, {"site": "O3", "mean": -2.7, "tensor": [[-2.94, 0, 0], [0, -2.52, 0], [0, 0, -2.65]]}, {"site": "O4", "mean": -2.28, "tensor": [[-2.26, 0.43, -0.11], [0.42, -2.38, 0.12], [-0.17, 0.2, -2.2]]}], "infrared_active_frequencies_cm-1": [32, 94, 95, 126, 131, 150, 163, 166, 175, 194, 223, 244, 259, 267, 285, 286, 302, 338, 347, 356, 382, 414, 453, 456, 501, 525, 577, 620, 645, 694], "permittivity_that_each_adds": [17.5, 0.31, 0.16, 0.0, 0.71, 0.21, 1.41, 0.05, 0.94, 0.43, 0.03, 0.95, 0.07, 1.87, 0.04, 0.95, 0.76, 0.12, 0.71, 0.64, 0.62, 0.28, 0.05, 0.1, 0.07, 0.04, 0.08, 0.15, 0.1, 0.04], "other_optical_frequencies_cm-1": [32, 91, 100, 125, 134, 135, 158, 177, 181, 182, 188, 242, 294, 327, 330, 338, 353, 358, 373, 380, 381, 399, 439, 458, 464, 496, 537, 582, 599, 629, 656, 702, 757], "highest_polar_longitudinal_frequency_cm-1": 718}, "structure": {"cell": {"a": 7.566, "b": 10.726, "c": 7.614}, "sites": [["Sm", "4a", 0, 0, 0], ["Sm", "8g", 0.2338, 0.2667, 0.25], ["Sb", "4b", 0, 0.5, 0], ["O", "4c", 0, 0.1353, 0.25], ["O", "4c", 0, 0.4362, 0.25], ["O", "4c", 0, 0.8703, 0.25], ["O", "16h", 0.1925, 0.3772, 0.5289]], "relaxed_in": "r²SCAN", "starting_structure": "a calculated one from the Materials Project"}, "ground_state": {"method": "r²SCAN", "program": "our DFT code", "energy_above_hull_meV_per_atom": 0, "magnetic_order_without_4f_moments": "none"}, "notes_on_the_results": {"notes": ["Of the 29.4 that the ions add to the mean permittivity, 17.5 comes from the vibration at 32 cm⁻¹ (kinetic energy 84% Sm). The polar vibrations' mean frequency, weighted by what each adds and taken over inverse squares, is 42 cm⁻¹.", "The lowest optical vibration's kinetic energy is 94% Sm, and the highest one's 99% O.", "The structure's symmetry forbids piezoelectricity."]}, "run_times": {"this_property": ["Our DFT code, r²SCAN DFPT Γ-point phonons, permittivity and Born charges with their ground state (22 atoms, 36 k-points, 144-point k-mesh for the field's response in a reduced basis): 6.4 min on 16 vCPUs (AMD EPYC)."]}}